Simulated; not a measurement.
{"formula": "MnCrTi(PO4)3", "space_group": "R3c", "property": "electronic permittivity and Born charges", "method": {"name": "HSE06 perturbation theory, with the ions held, on the structure from r²SCAN+U (U = 1.7 eV on Mn, 1 eV on Cr and 1.4 eV on Ti), in its magnetic order", "program": "dft", "known_error": "In our tests of HSE06 on 15 magnetic insulators, beside four in which it gave no value or didn't finish, the electronic permittivity was typically 6% from the measured one, and no crystal's mean error was much over 10%, except in two compounds of Eu, whose values were 20 and 51% too high."}, "notes": ["The indices and the reflectance, at normal incidence, hold well below the gap and above the vibrations, and the polarisability is by Clausius and Mossotti's relation. A single permittivity is a mean over directions, and the single index and the reflectance follow from the mean electronic permittivity. The principal indices are listed lowest first, and the birefringence is their spread.", "Tensors have x along a and y in the plane of a and b, and a Born tensor is that of the atom at its site's listed position, with a row for each direction of the field. An element's sites are numbered in the structure's order.", "The structure's stability wasn't tested in HSE06.", "The remaining notes are on the crystal's structure and ground state.", "In our tests on oxides, the gap in r²SCAN with a U missed measured ones by 0.5 eV on average, and was about as often too wide as too narrow.", "r²SCAN+U can choose the wrong magnetic order, or give one to a crystal that really has none."], "caution": "The crystal's structure or ground state is in some doubt; see the notes after the results.", "values": {"electronic_permittivity": 3.22, "refractive_index": 1.79, "principal_refractive_indices": [1.785, 1.785, 1.814], "birefringence": 0.028, "reflectance_below_the_gap": 0.081, "electronic_polarisability_Å3_per_formula_unit": 22.3, "electronic_permittivity_tensor": [[3.19, 0, 0], [0, 3.19, 0], [0, 0, 3.29]], "born_charges_e": [{"site": "Mn", "mean": 2.57, "tensor": [[2.24, 0.12, 0], [-0.12, 2.24, 0], [0, 0, 3.25]]}, {"site": "Cr", "mean": 3.58, "tensor": [[3.49, 0.09, 0], [-0.09, 3.49, 0], [0, 0, 3.76]]}, {"site": "Ti", "mean": 5.57, "tensor": [[5.56, -0.18, 0], [0.18, 5.56, 0], [0, 0, 5.57]]}, {"site": "P", "mean": 4.33, "tensor": [[4.53, -0.26, 0.15], [-0.29, 4.62, -0.56], [0.78, -0.03, 3.84]]}, {"site": "O1", "mean": -1.82, "tensor": [[-1.39, 0.51, 0.51], [0.57, -1.95, -0.9], [0.44, -0.9, -2.13]]}, {"site": "O2", "mean": -2.21, "tensor": [[-1.44, 0.8, 0.1], [0.96, -3.29, -0.41], [0.32, -0.7, -1.9]]}, {"site": "O3", "mean": -2.21, "tensor": [[-1.54, -0.87, -0.86], [-0.98, -2.7, -1.59], [-0.74, -1.42, -2.4]]}, {"site": "O4", "mean": -1.99, "tensor": [[-1.39, -0.75, -0.07], [-0.86, -2.98, -0.07], [-0.26, -0.36, -1.6]]}]}, "structure": {"cell": {"a": 8.532, "c": 20.923}, "sites": [["Mn", "6a", 0, 0, 0.0009], ["Cr", "6a", 0, 0, 0.1414], ["Ti", "6a", 0, 0, 0.3543], ["P", "18b", 0.0002, 0.2917, 0.248], ["O", "18b", 0.0002, 0.1943, 0.1883], ["O", "18b", 0.0238, 0.1857, 0.9207], ["O", "18b", 0.1444, 0.4774, 0.9755], ["O", "18b", 0.1666, 0.4828, 0.2449]], "relaxed_in": "r²SCAN+U (U = 1.7 eV on Mn, 1 eV on Cr and 1.4 eV on Ti)", "starting_structure": "a calculated one from the Materials Project"}, "ground_state": {"method": "r²SCAN+U", "program": "dft", "energy_above_hull_meV_per_atom": 0, "magnetic_order": "ferrimagnetic", "kind_of_order_is_decided_in_this_method": false}, "notes_on_the_results": {"notes": ["The remaining notes are on the crystal's structure and ground state.", "The magnetic order is undecided, since the lowest states are too close to rank with confidence.", "The gap depends on the order: in r²SCAN+U and on the same k-points, another state, with opposed spins and no net moment, has a gap that is 0.07 eV wider."]}, "run_times": {"this_property": ["HSE06 single point (36 atoms, 2×2×2 k-mesh, spin-polarised): 46 s on 16 vCPUs (AMD EPYC).", "HSE06 DFPT permittivity and Born charges with their ground state (36 atoms, 2×2×2 k-mesh, further k-points of its own for the field's response, spin-polarised): 6.0 min on 32 vCPUs (AMD EPYC).", "Together these used 3.4 vCPU-hours."]}}